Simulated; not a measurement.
{"property": "XPS core-level shifts at a defect", "host": "wurtzite ZnO", "formula": "ZnO", "space_group": "P6_3mc", "defect": "F on a site of O next to Na on a site of Zn", "symbol": "F_O–Na_Zn(0)", "charge": 0, "series": ["Core-level shifts of F in wurtzite ZnO", "Core-level shifts of Na in wurtzite ZnO", "Core-level shifts of the host's atoms around a guest on a site of O next to Na on a site of Zn in wurtzite ZnO"], "method": "Every value is calculated by DFT, and not measured, in the plane-wave PAW program VASP 6.6.1. The cell has 140 sites, on a lattice from r²SCAN in our DFT code, with one mean-value k-point, a cutoff of 410 eV, a finer grid for the density than usual and the PAW files F, Na_pv, O and Zn. The start is the lowest state of this charge in an earlier search of many sites, shapes and spins, in r²SCAN and HSE06. Its relaxation is in the meta-GGA r²SCAN, as a closed shell. That state's bonds, charges and core levels are used to choose at most three atoms, within 5.5 Å of the defect. On that structure, r²SCAN, the screened hybrid HSE06 and the GGA PBEsol give each one's binding energy as the difference of two total energies (ΔSCF), without and with a whole core hole. Its electron leaves the cell, the valence electrons relax, and the atoms and the other core electrons are held. The hole has no spin, and there is no spin–orbit coupling. Such an energy holds a constant of the PAW file, so only its shift is given, from a reference in the same supercell. Our own code aligns each cell with the perfect one by its far atoms' core levels, and takes out the potential of a charged defect's images, as Kumagai and Oba's point charges (Phys. Rev. B 89, 195205) in the crystal's calculated static permittivity. Bader charges are from critic2, with the smooth valence density summed in the whole density's basins, so they can differ from all-electron ones. The warm-ups start from neutral atoms' density, which in a charged cell draws a harmless warning from VASP's mixer (BRMIX).", "definitions": "A positive shift is to a higher binding energy. It's that between two peaks of one sample, with one Fermi level, in the limit of few defects. A defect that moves the Fermi level also moves all the peaks together, which isn't counted. A charged defect's own potential is counted, with no screening by free carriers or by a nearby defect of the other sign. The initial-state part is from the Kohn–Sham core level in the ground state, and the screening part is the rest, which is negative where the electrons screen the hole better than at the reference. The final state is the one that an SCF with a closed shell reached, and there are no satellites, widths or intensities. Few atoms lie beside a dilute defect, so a shift doesn't show that its peak could be seen. A small v is a vacancy.", "lab_check": "This method missed its lab check, whose mark was a mean miss of 25%. On 36 shifts of a host's atom with one or two known bonds changed, r²SCAN's mean miss was 0.63 eV, or 56% of the measured shifts' mean size (59% in HSE06 and 52% in PBEsol). Of the 34 that were measured at 0.3 eV or more, it gave 33 the right sign and 1 almost no shift, but it gave the smaller shift of Si–H in silicon the wrong sign. All are lines of O, C, Si, Ge or As, so no metal's line was checked, and none was measured at a lone defect in a bulk crystal. They are of the same bond at a surface, at an interface or in a film, where its strain, screening and charge differ. Our shift was too large in 13 of the 14 where our defect was charged (mostly O–H), and too small in 15 of the 22 where it was neutral. On 6 shifts between two forms of a guest, mostly in heavily doped or implanted samples, r²SCAN's mean miss was 2.55 eV (89%), with every sign right. Most of that miss is from two shifts in SiO₂ between forms of opposite charge, which it made about 2.5 times too large.", "known_error": "In our tests in r²SCAN, a cell about twice as large moved 35 shifts at 16 charged defects by a mean 0.02 eV (1.5% of their mean size) and at most 0.08, and 12 shifts at 6 neutral ones by a mean 0.04 eV (6%) and at most 0.15, at a deep defect in silicon. A cutoff of 600 eV with harder PAW files for the light elements moved 20 shifts by a mean 0.01 eV (0.7%). Like atoms' core levels in the perfect cells differ by up to 0.04 eV, and mostly by under 0.01, so a shift of under 0.1 eV means little. Searching 61 defects again, with three times the random moves, found a lower state at 7 of their 183 stable charges (4%).", "lines": [{"line": "F 1s", "atom": "F1", "which": "the defect's own F", "neighbours_in_r²SCAN": "3 Zn at 2.10 to 2.13 Å and 1 Na at 2.19 Å", "Bader_charge_in_r²SCAN_e": -0.81, "against": "the line of F_O(+1) in the same crystal", "shift_eV": {"r²SCAN": -0.39, "HSE06": -0.42, "PBEsol": -0.37}, "agreement_between_methods": "The three methods agree on the sign. They span 0.05 eV, or 13% of their mean size.", "parts_in_r²SCAN_eV": {"initial_state": -0.67, "screening": 0.28}, "alignment_and_images_included_in_r²SCAN_eV": -0.36, "reference_sites_in_r²SCAN": [{"neighbours": "4 Zn at 2.16 to 2.20 Å", "Bader_charge_e": -0.8}]}, {"line": "Na 1s", "atom": "Na2", "which": "the defect's own Na", "neighbours_in_r²SCAN": "3 O at 2.16 to 2.18 Å and 1 F at 2.19 Å", "Bader_charge_in_r²SCAN_e": 0.85, "against": "the line of Na_Zn(-1) in the same crystal", "shift_eV": {"r²SCAN": 0.92, "HSE06": 0.97, "PBEsol": 0.87}, "agreement_between_methods": "The three methods agree on the sign. They span 0.10 eV, or 11% of their mean size.", "parts_in_r²SCAN_eV": {"initial_state": 0.83, "screening": 0.09}, "alignment_and_images_included_in_r²SCAN_eV": 0.36, "reference_sites_in_r²SCAN": [{"neighbours": "4 O at 2.18 to 2.20 Å", "Bader_charge_e": 0.84}]}, {"line": "O 1s", "atom": "O6", "which": "the O whose bonds the defect changes most, or one of several such, which is on or near a site of its own, 2.2 Å from the nearest part of the defect", "neighbours_in_r²SCAN": "3 Zn at 1.91 to 1.92 Å and 1 Na at 2.16 Å", "Bader_charge_in_r²SCAN_e": -1.29, "against": "the line of O in the perfect crystal", "shift_eV": {"r²SCAN": -0.72, "HSE06": -0.75, "PBEsol": -0.7}, "agreement_between_methods": "The three methods agree on the sign. They span 0.05 eV, or 7% of their mean size.", "parts_in_r²SCAN_eV": {"initial_state": -0.87, "screening": 0.15}, "alignment_and_images_included_in_r²SCAN_eV": 0.0, "reference_sites_in_r²SCAN": [{"neighbours": "4 Zn at 1.97 to 1.98 Å", "Bader_charge_e": -1.27}]}], "structure_in_r²SCAN": {"shape": "One F lies on a 4-fold site of O, with 3 Zn at 2.10 to 2.13 Å and 1 Na at 2.19 Å. One Na lies on a 4-fold site of Zn, with 3 O at 2.16 to 2.18 Å and 1 F at 2.19 Å. Those two atoms are 2.19 Å apart.", "largest_force_eV_per_Å": 0.03, "triplet_above_the_closed_shell_at_this_structure_and_k_point_eV": 2.05, "nearest_and_most_shifted_atoms": {"columns": "atom, x, y and z (Å from the defect's middle), Bader charge (e), and initial-state shift (eV; F 1s, Na 1s, O 1s and Zn 2p) from its own site in the perfect crystal, or for one of the defect's own atoms from its reference", "rows": ["F1 -0.003 1.040 -0.337 -0.81 -0.67", "Na2 0.003 -1.040 0.337 +0.85 +0.83", "Zn3 -1.787 1.848 0.428 +1.28 +0.54", "Zn4 1.781 1.851 0.430 +1.28 +0.54", "Zn5 -0.002 0.805 -2.458 +1.28 +0.54", "O6 1.773 -2.084 -0.324 -1.29 -0.87", "O7 -1.776 -2.083 -0.324 -1.29 -0.87", "O8 -0.002 -1.055 2.518 -1.29 -0.79", "O9 -1.625 3.637 -0.266 -1.27 +0.18", "O10 1.620 3.638 -0.267 -1.27 +0.17", "O11 -1.637 1.746 -2.863 -1.27 +0.20", "O12 1.633 1.744 -2.863 -1.27 +0.20", "O13 -0.002 -1.082 -2.844 -1.27 +0.17", "O14 -1.612 1.740 2.351 -1.27 +0.18", "Zn15 1.644 -2.029 -2.239 +1.27 -0.17", "O16 1.611 1.740 2.353 -1.27 +0.18", "Zn17 1.628 -3.872 0.359 +1.27 -0.22", "Zn18 -1.631 -3.872 0.359 +1.27 -0.22"]}, "references": {"F_O(+1)": "One F lies on a 4-fold site of O, with 4 Zn at 2.16 to 2.20 Å.", "Na_Zn(-1)": "One Na lies on a 4-fold site of Zn, with 4 O at 2.18 to 2.20 Å."}, "primitive_cell_Å": ["3.2354 0.0000 0.0000", "-1.6177 2.8020 0.0000", "0.0000 0.0000 5.2115"], "supercell_matrix": [[2, 4, -1], [1, -3, -1], [-4, -3, -1]], "nearest_image_Å": 12.4}, "run_times": ["r²SCAN relaxation in VASP, with core levels and a triplet's single point, 3 runs (140 atoms): 674 to 763 s each on 16 vCPUs (AMD EPYC, Intel Xeon).", "r²SCAN relaxation of the perfect cell in VASP, with core levels (140 atoms): 606 s on 16 vCPUs (AMD EPYC).", "r²SCAN single point in VASP, and its Bader charges in critic2, 4 runs (140 atoms): 334 to 525 s each on 16 vCPUs (AMD EPYC).", "r²SCAN single points without a core hole and with each, in VASP, from a semilocal warm-up, 4 runs (140 atoms): 590 to 1,534 s each on 16 vCPUs (AMD EPYC, Intel Xeon).", "HSE06 single point without a core hole, in VASP, from a semilocal warm-up, 4 runs (140 atoms): 999 to 1,665 s each on 16 vCPUs (AMD EPYC, Intel Xeon).", "HSE06 single point with a core hole, in VASP, from a semilocal warm-up, 6 runs (140 atoms): 1,111 to 1,996 s each on 16 vCPUs (AMD EPYC).", "PBEsol single points without a core hole and with each, in VASP, from a semilocal warm-up, 4 runs (140 atoms): 322 to 782 s each on 16 vCPUs (AMD EPYC).", "PBEsol single point without a core hole, in VASP, from a semilocal warm-up (140 atoms): 241 s on 16 vCPUs (AMD EPYC)."]}